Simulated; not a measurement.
{"subject": "Diffusion of La as an interstitial, or on a site beside an interstitial Hf atom, at charge +3, along the (100) twin boundary of HfO2 (monoclinic)", "series": ["Interstitials diffusing along the (100) twin boundary of HfO2 (monoclinic), in which the moving element or its charge changes", "Diffusion of La as an interstitial, or on a site beside an interstitial Hf atom, at charge +3, along grain boundaries of HfO2 (monoclinic), in which the boundary changes"], "method": "Plane-wave PAW r²SCAN, at a cutoff of 540 eV, with no spin–orbit coupling, zero-point energy, tunnelling or entropy. The periodic cell has 288 sites and one defect, 10.6 Å from its images. Its size is fixed, as are the atoms at its second boundary, 15.1 Å away. The perfect crystal's cell has 240 sites, and meshes that are about as dense. A learned potential proposed the defect's forms and the hops between them, some of several atoms at once, within about 4.5 Å of the boundary. An optimiser of ours then relaxed on r²SCAN's forces the forms that might be lowest, and the forms and saddles of the lowest routes, aiming at 0.03 eV/Å, on 2 k-points and with a Gaussian smearing of 0.01 eV. Those runs had no spin. For some lesser hop it found only a path that stays under the route's top, and no saddle. Hops in which atoms pass from site to site in a ring round the cell were left out. Each relaxed hop was traced from end to end, in steps that move no atom by more than about 0.7 Å, so a short one may have no points but its ends and its top. No frequencies were calculated. Each energy is a single point on 2 k-points, with a search for lower electronic states, extrapolated from a smearing of 0.01 eV. In the hybrids that search is the program's lighter one. The other methods are such single points on r²SCAN's deciding structures, on 2 k-points, scaled to their own volume of HfO2: HSE06 (510 eV, lengths × 1), DD-PBE0 (510 eV, lengths × 1.001) and PBEsol (510 eV, lengths × 0.9974). Lengths, charges and moments are r²SCAN's. DD-PBE0 is a dielectric-dependent hybrid, whose share of exact exchange, 0.22, is one over r²SCAN's electronic permittivity of the host. The cell's charge is fixed, on a uniform background, with no correction for its images. Levels are means over the k-points, counted from the perfect crystal's valence edge. One with little share near the defect is the host's. The cell's charge bends the bands, and so shifts them by tenths of an eV or more. A route is a chain of hops that carries La on without end, at least partly along the named direction, and its migration barrier is its highest point over that defect's lowest form. A guest and its vacancy or extra atom travel together, within about half the cell's width, so routes on which they part are left out. Of the host's atoms only Hf was sent from site to site, so forms and routes with antisites weren't sought, though any that turned up count. They could raise or lower the barrier. Each migration barrier counts from the lowest state in its own cell, so where the boundary binds the mover it can have a higher one than the crystal and still carry more.", "known_errors": "In random cases with a gap, a second search, twice as hard and on another potential, changed the easiest direction's value by 0.14 eV on average (10% of the mean value), and by over 0.1 eV in 2 of 12, and the other direction's by 0.05 eV on average (3% of the mean value), and by over 0.1 eV in 1 of 10. In tests, mostly of metals' grain boundaries, a new search in a cell of about twice the area changed the easiest direction's value by 0.15 eV on average (8% of the mean value), and by over 0.1 eV in 7 of 12, and the other direction's by 0.13 eV on average (6% of the mean value), and by over 0.1 eV in 3 of 11. One ordered boundary or interface at 0 K isn't a real one, which is more disordered and has many routes.", "lab_check": "This sort missed its lab check, of migration barriers in oxides. The mean error of r²SCAN was 2.69 eV for 6 measured activation energies, none in HfO₂ (75% of their size, with all of ours too low). Differences between movers in one oxide were off by 2.33 eV, or 166% of their measured size. A measured one can include the cost of forming the defect, which a migration barrier doesn't.", "clean_boundary": {"method": "r²SCAN", "crystal": "monoclinic", "disorientation_deg": 180.0, "energy_J_m2": 0.073, "excess_volume_A": 0.02, "work_of_separation_J_m2": 3.77, "roomiest_hole_radius_A": 2.03, "roomiest_hole_radius_in_the_bulk_A": 2.03, "repeat_in_coincidence_cells": 1, "found_by": "A search of 1,603 trials on interatomic potentials, ranked by the learned PET-MAD, varied the grains' slide, the boundary's number of atoms and its repeat, at the crystal's composition. r²SCAN relaxed the lowest candidates, and this is the lowest of those that ended soundly, or the simplest that ties with it."}, "gap_of_the_perfect_crystal_eV": {"r²SCAN": 4.59, "HSE06": 5.68, "DD-PBE0": 6.15, "PBEsol": 4.0}, "in_the_perfect_crystal": [{"defect": "La as an interstitial, or on a site beside an interstitial Hf atom", "searched": {"PET-MAD": {"starts": 173, "forms": 38, "paths": 323}, "r²SCAN": {"forms": 24, "paths": 5, "further_tops_looked_at": 18}}, "forms": [{"form": "A", "La": {"neighbours_A": {"O": [2.24, 2.34, 2.4, 2.43, 2.44, 2.45, 2.49]}, "next_atom_beyond_those_A": 3.45, "Voronoi_volume_A3": 13.0, "from_the_nearest_Hf_site_A": 0.28, "Bader_charge_e": 2.18}, "Hf_atom_farthest_off_a_site": {"neighbours_A": {"O": [2.0, 2.03, 2.04, 2.08, 2.12, 2.13, 2.46]}, "next_atom_beyond_those_A": 2.87, "Voronoi_volume_A3": 8.7, "from_the_nearest_Hf_site_A": 1.93}, "La_to_that_A": 4.2, "host_atoms_well_off_their_sites": 2, "levels": {"r²SCAN": {"highest_filled": {"eV": -0.02, "share_near_the_defect": 0.17}, "lowest_empty": {"eV": 3.99, "share_near_the_defect": 0.69}}, "HSE06": {"highest_filled": {"eV": -0.01, "share_near_the_defect": 0.19}, "lowest_empty": {"eV": 5.03, "share_near_the_defect": 0.7}}}, "over_the_lowest_form_eV": {"r²SCAN": 0.0}}, {"form": "B", "La": {"neighbours_A": {"O": [2.18, 2.2, 2.23, 2.46, 2.48, 2.52, 2.56], "Hf": [2.69]}, "next_atom_beyond_those_A": 3.14, "Voronoi_volume_A3": 12.0, "from_the_nearest_Hf_site_A": 0.61, "Bader_charge_e": 2.01}, "Hf_atom_farthest_off_a_site": {"neighbours_A": {"O": [1.99, 1.99, 2.06, 2.08, 2.1]}, "next_atom_beyond_those_A": 2.4, "Voronoi_volume_A3": 9.0, "from_the_nearest_Hf_site_A": 2.09}, "La_to_that_A": 2.69, "host_atoms_well_off_their_sites": 1, "levels": {"r²SCAN": {"highest_filled": {"eV": -0.02, "share_near_the_defect": 0.02}, "lowest_empty": {"eV": 3.63, "share_near_the_defect": 0.86}}}, "over_the_lowest_form_eV": {"r²SCAN": 0.96}}, {"form": "C", "La": {"neighbours_A": {"O": [2.17, 2.2, 2.29, 2.3, 2.32]}, "next_atom_beyond_those_A": 2.64, "Voronoi_volume_A3": 11.5, "from_the_nearest_Hf_site_A": 2.22, "Bader_charge_e": 1.87}, "levels": {"r²SCAN": {"highest_filled": {"eV": -0.02, "share_near_the_defect": 0.02}, "lowest_empty": {"eV": 3.47, "share_near_the_defect": 0.78}}}, "over_the_lowest_form_eV": {"r²SCAN": 1.56}}, {"form": "D", "La": {"neighbours_A": {"O": [2.11, 2.2, 2.36, 2.45, 2.5, 2.61], "Hf": [2.67]}, "next_atom_beyond_those_A": 2.91, "Voronoi_volume_A3": 12.5, "from_the_nearest_Hf_site_A": 2.07, "Bader_charge_e": 1.96}, "host_atoms_well_off_their_sites": 1, "levels": {"r²SCAN": {"highest_filled": {"eV": -0.04, "share_near_the_defect": 0.02}, "lowest_empty": {"eV": 4.08, "share_near_the_defect": 0.76}}}, "over_the_lowest_form_eV": {"r²SCAN": 1.81}}], "main_hops": [{"hop": 1, "between_forms": ["B", "D"], "atoms_that_move_A": [["La", 2.08]], "La_at_the_top": {"neighbours_A": {"O": [2.12, 2.19, 2.2]}, "next_atom_beyond_those_A": 2.59, "Voronoi_volume_A3": 13.4, "Bader_charge_e": 1.95}, "levels": {"r²SCAN": {"highest_filled": {"eV": -0.04, "share_near_the_defect": 0.03}, "lowest_empty": {"eV": 3.54, "share_near_the_defect": 0.83}}}, "top_over_its_two_ends_eV": {"r²SCAN": [1.51, 0.65]}, "top_over_the_lowest_form_eV": {"r²SCAN": 2.46}}, {"hop": 2, "between_forms": ["D", "C"], "atoms_that_move_A": [["Hf", 1.7]], "Hf_at_the_top": {"neighbours_A": {"O": [1.92, 1.95, 2.05, 2.09, 2.2]}, "next_atom_beyond_those_A": 2.62, "Voronoi_volume_A3": 10.1, "Bader_charge_e": 2.64}, "levels": {"r²SCAN": {"highest_filled": {"eV": -0.03, "share_near_the_defect": 0.03}, "lowest_empty": {"eV": 3.66, "share_near_the_defect": 0.82}}, "HSE06": {"highest_filled": {"eV": -0.03, "share_near_the_defect": 0.03}, "lowest_empty": {"eV": 4.69, "share_near_the_defect": 0.82}}}, "top_over_its_two_ends_eV": {"r²SCAN": [0.73, 0.98]}, "top_over_the_lowest_form_eV": {"r²SCAN": 2.54}}], "lowest_route_in_any_direction": {"hops_in_a_repeat": 8, "repeat_A": 7.28, "highest_hop": 2, "migration_barrier_eV": {"r²SCAN": 2.54, "HSE06": 2.61, "DD-PBE0": 2.61, "PBEsol": 2.36}}}], "at_the_boundary": [{"defect": "La as an interstitial, or on a site beside an interstitial Hf atom", "searched": {"PET-MAD": {"starts": 182, "forms": 76, "paths": 193}, "r²SCAN": {"forms": 33, "paths": 17, "further_tops_looked_at": 26}}, "forms": [{"form": "A", "La": {"height_A": 1.13, "neighbours_A": {"O": [2.26, 2.28, 2.35, 2.37, 2.4, 2.45, 2.68]}, "next_atom_beyond_those_A": 3.39, "Voronoi_volume_A3": 12.7, "from_the_nearest_Hf_site_A": 0.08, "Bader_charge_e": 2.16}, "Hf_atom_farthest_off_a_site": {"height_A": 3.28, "neighbours_A": {"O": [2.0, 2.02, 2.05, 2.05, 2.12, 2.29, 2.34]}, "next_atom_beyond_those_A": 2.84, "Voronoi_volume_A3": 8.8, "from_the_nearest_Hf_site_A": 1.87}, "La_to_that_A": 5.48, "host_atoms_well_off_their_sites": 2, "levels": {"r²SCAN": {"highest_filled": {"eV": 0.2, "share_near_the_defect": 0.0}, "lowest_empty": {"eV": 3.62, "share_near_the_defect": 0.73}}, "HSE06": {"highest_filled": {"eV": 0.23, "share_near_the_defect": 0.0}, "lowest_empty": {"eV": 4.62, "share_near_the_defect": 0.73}}}, "over_the_lowest_form_eV": {"r²SCAN": 0.0}}, {"form": "B", "La": {"height_A": 1.11, "neighbours_A": {"O": [2.27, 2.32, 2.35, 2.36, 2.41, 2.43, 2.45]}, "next_atom_beyond_those_A": 3.47, "Voronoi_volume_A3": 12.4, "from_the_nearest_Hf_site_A": 0.11, "Bader_charge_e": 2.17}, "Hf_atom_farthest_off_a_site": {"height_A": 3.17, "neighbours_A": {"O": [1.97, 2.01, 2.02, 2.07, 2.08, 2.29]}, "next_atom_beyond_those_A": 2.62, "Voronoi_volume_A3": 8.9, "from_the_nearest_Hf_site_A": 2.14}, "La_to_that_A": 4.25, "host_atoms_well_off_their_sites": 1, "levels": {"r²SCAN": {"highest_filled": {"eV": 0.24, "share_near_the_defect": 0.0}, "lowest_empty": {"eV": 3.26, "share_near_the_defect": 0.81}}}, "over_the_lowest_form_eV": {"r²SCAN": 0.09}}, {"form": "C", "La": {"height_A": 1.19, "neighbours_A": {"O": [2.25, 2.26, 2.35, 2.41, 2.42, 2.42, 2.51]}, "next_atom_beyond_those_A": 3.44, "Voronoi_volume_A3": 12.6, "from_the_nearest_Hf_site_A": 0.19, "Bader_charge_e": 2.16}, "Hf_atom_farthest_off_a_site": {"height_A": 1.93, "neighbours_A": {"O": [1.94, 1.96, 2.04, 2.09, 2.1]}, "next_atom_beyond_those_A": 2.39, "Voronoi_volume_A3": 9.2, "from_the_nearest_Hf_site_A": 2.22}, "La_to_that_A": 3.53, "host_atoms_well_off_their_sites": 1, "levels": {"r²SCAN": {"highest_filled": {"eV": 0.13, "share_near_the_defect": 0.0}, "lowest_empty": {"eV": 3.32, "share_near_the_defect": 0.77}}}, "over_the_lowest_form_eV": {"r²SCAN": 0.25}}, {"form": "D", "La": {"height_A": 1.09, "neighbours_A": {"O": [2.26, 2.3, 2.35, 2.38, 2.42, 2.44, 2.46]}, "next_atom_beyond_those_A": 3.34, "Voronoi_volume_A3": 12.5, "from_the_nearest_Hf_site_A": 0.11, "Bader_charge_e": 2.15}, "Hf_atom_farthest_off_a_site": {"height_A": 3.17, "neighbours_A": {"O": [1.97, 1.98, 2.06, 2.09, 2.1, 2.29]}, "next_atom_beyond_those_A": 2.5, "Voronoi_volume_A3": 8.9, "from_the_nearest_Hf_site_A": 2.1}, "La_to_that_A": 5.25, "host_atoms_well_off_their_sites": 1, "levels": {"r²SCAN": {"highest_filled": {"eV": 0.22, "share_near_the_defect": 0.0}, "lowest_empty": {"eV": 3.14, "share_near_the_defect": 0.8}}}, "over_the_lowest_form_eV": {"r²SCAN": 0.28}}, {"form": "E", "La": {"height_A": 3.94, "neighbours_A": {"O": [2.17, 2.3, 2.33, 2.34, 2.35, 2.45, 2.61]}, "next_atom_beyond_those_A": 3.01, "Voronoi_volume_A3": 12.4, "from_the_nearest_Hf_site_A": 0.16, "Bader_charge_e": 2.08}, "Hf_atom_farthest_off_a_site": {"height_A": 3.15, "neighbours_A": {"O": [1.95, 1.99, 2.04, 2.12, 2.15, 2.21]}, "next_atom_beyond_those_A": 2.53, "Voronoi_volume_A3": 8.9, "from_the_nearest_Hf_site_A": 2.09}, "La_to_that_A": 3.01, "host_atoms_well_off_their_sites": 1, "levels": {"r²SCAN": {"highest_filled": {"eV": 0.21, "share_near_the_defect": 0.0}, "lowest_empty": {"eV": 3.24, "share_near_the_defect": 0.79}}}, "over_the_lowest_form_eV": {"r²SCAN": 0.52}}, {"form": "F", "La": {"height_A": 1.92, "neighbours_A": {"O": [2.17, 2.19, 2.28, 2.3, 2.32]}, "next_atom_beyond_those_A": 2.66, "Voronoi_volume_A3": 11.5, "from_the_nearest_Hf_site_A": 2.23, "Bader_charge_e": 1.86}, "levels": {"r²SCAN": {"highest_filled": {"eV": 0.15, "share_near_the_defect": 0.0}, "lowest_empty": {"eV": 3.31, "share_near_the_defect": 0.79}}}, "over_the_lowest_form_eV": {"r²SCAN": 1.31}}, {"form": "G", "La": {"height_A": 0.95, "neighbours_A": {"O": [2.26, 2.32, 2.36, 2.37, 2.39, 2.39, 2.41]}, "next_atom_beyond_those_A": 3.33, "Voronoi_volume_A3": 12.2, "from_the_nearest_Hf_site_A": 0.22, "Bader_charge_e": 2.12}, "Hf_atom_farthest_off_a_site": {"height_A": 3.2, "neighbours_A": {"O": [1.98, 2.02, 2.04, 2.05, 2.14, 2.19]}, "next_atom_beyond_those_A": 2.71, "Voronoi_volume_A3": 9.1, "from_the_nearest_Hf_site_A": 2.08}, "La_to_that_A": 5.42, "host_atoms_well_off_their_sites": 2, "levels": {"r²SCAN": {"highest_filled": {"eV": 0.19, "share_near_the_defect": 0.0}, "lowest_empty": {"eV": 3.46, "share_near_the_defect": 0.79}}}, "over_the_lowest_form_eV": {"r²SCAN": 2.13}}, {"form": "H", "La": {"height_A": 3.28, "neighbours_A": {"O": [2.05, 2.21, 2.41, 2.47, 2.51, 2.55]}, "next_atom_beyond_those_A": 2.74, "Voronoi_volume_A3": 12.1, "from_the_nearest_Hf_site_A": 2.14, "Bader_charge_e": 1.94}, "host_atoms_well_off_their_sites": 1, "levels": {"r²SCAN": {"highest_filled": {"eV": 0.17, "share_near_the_defect": 0.0}, "lowest_empty": {"eV": 3.69, "share_near_the_defect": 0.23}}}, "over_the_lowest_form_eV": {"r²SCAN": 3.08}}], "main_hops": [{"hop": 1, "between_forms": ["C", "F"], "atoms_that_move_A": [["Hf", 3.1], ["La", 2.06]], "La_at_the_top": {"height_A": 1.64, "neighbours_A": {"O": [2.19, 2.25, 2.29, 2.29, 2.33, 2.47]}, "next_atom_beyond_those_A": 2.95, "Voronoi_volume_A3": 12.3, "Bader_charge_e": 1.96}, "levels": {"r²SCAN": {"highest_filled": {"eV": 0.13, "share_near_the_defect": 0.0}, "lowest_empty": {"eV": 3.33, "share_near_the_defect": 0.91}}}, "top_over_its_two_ends_eV": {"r²SCAN": [2.31, 1.24]}, "top_over_the_lowest_form_eV": {"r²SCAN": 2.56}}, {"hop": 2, "between_forms": ["G", "one that isn't listed"], "atoms_that_move_A": [["Hf", 1.99]], "Hf_at_the_top": {"height_A": 3.26, "neighbours_A": {"O": [1.96, 1.96, 1.97, 2.12, 2.17, 2.36]}, "next_atom_beyond_those_A": 2.82, "Voronoi_volume_A3": 9.4, "Bader_charge_e": 2.55}, "levels": {"r²SCAN": {"highest_filled": {"eV": 0.17, "share_near_the_defect": 0.0}, "lowest_empty": {"eV": 3.39, "share_near_the_defect": 0.86}}, "HSE06": {"highest_filled": {"eV": 0.19, "share_near_the_defect": 0.0}, "lowest_empty": {"eV": 4.39, "share_near_the_defect": 0.86}}}, "top_over_the_lowest_form_eV": {"r²SCAN": 2.77}}, {"hop": 3, "between_forms": ["D", "G"], "atoms_that_move_A": [["Hf", 1.56]], "Hf_at_the_top": {"height_A": 3.5, "neighbours_A": {"O": [1.91, 2.04, 2.06, 2.08, 2.09]}, "next_atom_beyond_those_A": 2.79, "Voronoi_volume_A3": 10.2, "Bader_charge_e": 2.65}, "levels": {"r²SCAN": {"highest_filled": {"eV": 0.2, "share_near_the_defect": 0.0}, "lowest_empty": {"eV": 3.43, "share_near_the_defect": 0.38}}, "HSE06": {"highest_filled": {"eV": 0.22, "share_near_the_defect": 0.0}, "lowest_empty": {"eV": 4.43, "share_near_the_defect": 0.38}}}, "top_over_its_two_ends_eV": {"r²SCAN": [2.49, 0.64]}, "top_over_the_lowest_form_eV": {"r²SCAN": 2.77}}, {"hop": 4, "between_forms": ["H", "E"], "atoms_that_move_A": [["La", 1.99], ["Hf", 1.35]], "La_at_the_top": {"height_A": 3.36, "neighbours_A": {"O": [2.04, 2.21, 2.39, 2.6, 2.62]}, "next_atom_beyond_those_A": 2.73, "Voronoi_volume_A3": 13.0, "Bader_charge_e": 1.97}, "levels": {"r²SCAN": {"highest_filled": {"eV": 0.18, "share_near_the_defect": 0.0}, "lowest_empty": {"eV": 3.88, "share_near_the_defect": 0.77}}, "HSE06": {"highest_filled": {"eV": 0.2, "share_near_the_defect": 0.0}, "lowest_empty": {"eV": 4.89, "share_near_the_defect": 0.78}}}, "top_over_its_two_ends_eV": {"r²SCAN": [0.14, 2.7]}, "top_over_the_lowest_form_eV": {"r²SCAN": 3.22}}], "lowest_route_along_[010]": {"hops_in_a_repeat": 20, "repeat_A": {"[010]": 5.18, "[001]": 0.0}, "highest_hop": 4, "migration_barrier_eV": {"r²SCAN": 3.22, "HSE06": 3.42, "DD-PBE0": 3.4, "PBEsol": 2.94}}, "lowest_route_along_[001]": {"hops_in_a_repeat": 26, "repeat_A": {"[010]": 0.0, "[001]": 5.3}, "highest_hop": 3, "migration_barrier_eV": {"r²SCAN": 2.77, "HSE06": 2.88, "DD-PBE0": 2.85, "PBEsol": 2.59}}}], "result": {"in the perfect crystal": {"migration_barrier_eV": {"r²SCAN": 2.54, "HSE06": 2.61, "DD-PBE0": 2.61, "PBEsol": 2.36}}, "along [010]": {"migration_barrier_eV": {"r²SCAN": 3.22, "HSE06": 3.42, "DD-PBE0": 3.4, "PBEsol": 2.94}}, "along [001]": {"migration_barrier_eV": {"r²SCAN": 2.77, "HSE06": 2.88, "DD-PBE0": 2.85, "PBEsol": 2.59}}, "easiest_direction_less_the_perfect_crystal_eV": {"r²SCAN": 0.23, "HSE06": 0.27, "DD-PBE0": 0.24, "PBEsol": 0.23}, "agreement": "The methods agree on the sign. In r²SCAN, HSE06, DD-PBE0 and PBEsol the migration barrier is higher along the boundary. They span 0.04 eV, or 15% of the largest. A charged cell gives no segregation energy, so this doesn't say whether the boundary carries more or less than the crystal. A barrier can be higher only because the defect is bound.", "log10_rates": {"about": "The common logarithm of (kT/h) exp(−E/kT), per second, with that migration barrier as E. The prefactor is assumed, and entropies and correlation are left out, so it may be off by a few powers of ten. It's for a defect that is already there.", "at_400_C": {"easiest direction": {"r²SCAN": -7.6, "HSE06": -8.4, "DD-PBE0": -8.2, "PBEsol": -6.2, "spread": 2.2}, "perfect crystal": {"r²SCAN": -5.9, "HSE06": -6.4, "DD-PBE0": -6.4, "PBEsol": -4.5, "spread": 1.9}}, "at_1000_C": {"easiest direction": {"r²SCAN": 2.5, "HSE06": 2.0, "DD-PBE0": 2.1, "PBEsol": 3.2, "spread": 1.2}, "perfect crystal": {"r²SCAN": 3.4, "HSE06": 3.1, "DD-PBE0": 3.1, "PBEsol": 4.1, "spread": 1.0}}}}, "structures": {"of": "La as an interstitial, or on a site beside an interstitial Hf atom, at the boundary, relaxed in r²SCAN", "cell_A": [[10.3634, 5.2949, 0.0], [0.0, 10.5898, 0.0], [0.0, 0.0, 30.2967]], "boundary_at_z_A": 15.15, "symbols": "O O O O O O O O O O O O O O O O Hf Hf Hf Hf Hf Hf Hf Hf Hf Hf Hf Hf Hf Hf Hf Hf O O O O O O O O O O O O O O O O O O O O O O O O O O O O O O O O O O O O O O O O O O O O O O O O O O O O O O O O O O O O O O O O O O O O O O O O O O O O O O O O O O O O O O O O O O O O O O O O O O O O O O O O O O O O O O O O O O O O O O O O O O O O O O O O O O O O O O O O O O O O O O O O O O O O O O O O O O O O O O O O O O O O O O O O O O O O O O O O Hf Hf Hf Hf Hf Hf Hf Hf Hf Hf Hf Hf Hf Hf Hf Hf Hf Hf Hf Hf Hf Hf Hf Hf Hf Hf Hf Hf Hf Hf Hf Hf Hf Hf Hf Hf Hf Hf Hf Hf Hf Hf Hf Hf Hf Hf Hf Hf Hf Hf Hf Hf Hf Hf Hf Hf Hf Hf Hf Hf Hf Hf Hf Hf Hf Hf Hf Hf Hf Hf Hf Hf Hf Hf Hf Hf Hf Hf Hf Hf La", "lowest_form_A": [[1.28, 3.95, 0.27], [1.31, 1.3, 0.27], [3.9, 1.3, 30.03], [3.87, 3.95, 30.03], [1.28, 9.24, 0.27], [1.31, 6.6, 0.27], [3.9, 6.6, 30.03], [3.87, 9.24, 30.03], [6.46, 9.24, 0.27], [6.49, 6.6, 0.27], [9.08, 6.6, 30.03], [9.05, 9.24, 30.03], [6.46, 14.54, 0.27], [6.49, 11.89, 0.27], [9.08, 11.89, 30.03], [9.05, 14.54, 30.03], [4.97, 0.0, 1.13], [2.8, 2.65, 1.13], [2.38, 0.0, 29.16], [0.21, 2.65, 29.16], [4.97, 5.3, 1.13], [2.8, 7.95, 1.13], [2.38, 5.3, 29.16], [0.21, 7.95, 29.16], [10.15, 5.3, 1.13], [7.99, 7.95, 1.13], [7.56, 5.3, 29.16], [5.4, 7.95, 29.16], [10.15, 10.6, 1.13], [7.99, 13.24, 1.13], [7.56, 10.6, 29.16], [5.4, 13.24, 29.16], [4.32, 1.73, 2.17], [3.45, 4.38, 2.17], [1.73, 2.6, 2.86], [0.86, 5.25, 2.86], [3.84, 0.36, 4.75], [3.93, 3.0, 4.75], [1.34, 0.49, 5.29], [1.25, 3.13, 5.29], [4.33, 0.9, 7.16], [3.44, 3.55, 7.16], [0.84, 4.39, 7.88], [1.75, 1.75, 7.88], [3.84, 4.82, 9.75], [3.93, 2.17, 9.76], [1.33, 4.94, 10.3], [1.26, 2.29, 10.3], [3.47, 2.69, 12.19], [4.31, 0.05, 12.19], [0.85, 3.55, 12.91], [1.75, 0.92, 12.89], [3.92, 1.36, 14.82], [3.82, 4.01, 14.82], [1.26, 4.04, 15.37], [1.37, 1.37, 15.34], [4.28, 1.03, 17.32], [3.57, 3.69, 17.31], [1.77, 0.16, 18.01], [0.99, 2.83, 17.97], [3.89, 5.02, 19.94], [3.95, 2.33, 19.98], [1.23, 4.68, 20.32], [1.43, 2.17, 20.43], [4.27, 1.85, 22.45], [3.42, 4.51, 22.36], [0.96, 3.49, 23.12], [1.65, 0.85, 23.05], [3.92, 0.54, 25.0], [3.86, 3.19, 24.99], [1.25, 0.39, 25.51], [1.34, 3.02, 25.52], [3.44, 5.27, 27.4], [4.32, 2.62, 27.41], [0.88, 4.38, 28.1], [1.71, 1.73, 28.11], [4.32, 7.03, 2.17], [3.45, 9.68, 2.17], [1.73, 7.9, 2.86], [0.86, 10.54, 2.86], [3.84, 5.65, 4.75], [3.93, 8.3, 4.75], [1.34, 5.78, 5.29], [1.26, 8.43, 5.29], [4.33, 6.2, 7.16], [3.44, 8.84, 7.16], [0.84, 9.69, 7.88], [1.75, 7.04, 7.88], [3.84, 10.11, 9.76], [3.93, 7.46, 9.76], [1.34, 10.23, 10.3], [1.26, 7.59, 10.29], [3.48, 7.98, 12.18], [4.3, 5.34, 12.18], [0.88, 8.85, 12.87], [1.73, 6.21, 12.88], [3.85, 6.64, 14.84], [3.88, 9.3, 14.82], [1.32, 9.33, 15.31], [1.3, 6.67, 15.3], [4.24, 6.34, 17.32], [3.59, 9.02, 17.34], [1.68, 5.36, 17.97], [1.07, 8.15, 17.76], [3.94, 10.31, 19.95], [3.81, 7.68, 19.95], [1.27, 10.16, 20.44], [1.19, 7.58, 20.34], [4.24, 7.12, 22.35], [3.49, 9.78, 22.41], [0.96, 8.82, 23.13], [1.61, 6.15, 23.0], [3.9, 5.83, 24.97], [3.86, 8.48, 24.98], [1.25, 5.67, 25.49], [1.35, 8.33, 25.53], [3.44, 10.56, 27.4], [4.33, 7.92, 27.4], [0.87, 9.68, 28.11], [1.72, 7.03, 28.11], [9.5, 7.03, 2.17], [8.64, 9.68, 2.17], [6.92, 7.9, 2.86], [6.04, 10.54, 2.86], [9.03, 5.65, 4.75], [9.11, 8.3, 4.75], [6.52, 5.78, 5.29], [6.44, 8.43, 5.29], [9.52, 6.19, 7.16], [8.62, 8.84, 7.16], [6.02, 9.69, 7.88], [6.94, 7.04, 7.88], [9.02, 10.1, 9.77], [9.12, 7.46, 9.75], [6.52, 10.24, 10.3], [6.44, 7.59, 10.29], [8.62, 7.99, 12.15], [9.5, 5.32, 12.18], [6.03, 8.88, 12.88], [6.93, 6.19, 12.86], [9.19, 6.7, 14.66], [9.02, 9.28, 14.8], [6.47, 9.33, 15.35], [6.36, 6.76, 15.19], [9.65, 6.41, 17.33], [8.79, 8.99, 17.3], [6.74, 5.31, 18.19], [6.12, 7.95, 17.91], [9.13, 10.8, 19.78], [9.27, 8.14, 19.73], [6.46, 10.14, 20.41], [6.56, 7.52, 20.4], [9.48, 7.17, 22.33], [8.68, 9.85, 22.31], [6.1, 8.82, 23.03], [6.84, 6.18, 23.12], [9.09, 5.83, 24.99], [9.04, 8.47, 24.95], [6.41, 5.68, 25.53], [6.52, 8.33, 25.48], [8.63, 10.56, 27.4], [9.51, 7.92, 27.39], [6.06, 9.67, 28.1], [6.9, 7.03, 28.1], [9.5, 12.32, 2.17], [8.64, 14.97, 2.17], [6.92, 13.19, 2.86], [6.04, 15.84, 2.86], [9.03, 10.95, 4.75], [9.11, 13.6, 4.75], [6.52, 11.08, 5.29], [6.44, 13.72, 5.28], [9.51, 11.49, 7.16], [8.62, 14.13, 7.16], [6.02, 14.98, 7.88], [6.93, 12.34, 7.88], [9.02, 15.39, 9.76], [9.11, 12.75, 9.76], [6.51, 15.53, 10.28], [6.44, 12.88, 10.29], [8.65, 13.27, 12.19], [9.49, 10.62, 12.2], [6.06, 14.17, 12.83], [6.91, 11.51, 12.89], [9.07, 11.91, 14.82], [9.11, 14.47, 14.79], [6.36, 14.52, 15.25], [6.5, 11.95, 15.35], [9.64, 11.42, 17.25], [8.89, 13.88, 17.69], [6.89, 10.63, 17.92], [6.1, 13.28, 17.97], [9.08, 15.87, 19.99], [8.85, 13.33, 20.27], [6.38, 15.46, 20.62], [6.46, 12.78, 20.46], [9.48, 12.51, 22.45], [8.66, 15.16, 22.48], [6.09, 14.13, 23.11], [6.85, 11.48, 23.08], [9.1, 11.11, 24.97], [9.04, 13.77, 25.0], [6.44, 10.96, 25.5], [6.52, 13.61, 25.54], [8.62, 15.86, 27.4], [9.51, 13.21, 27.41], [6.05, 14.97, 28.11], [6.89, 12.31, 28.1], [2.37, 4.36, 3.9], [0.22, 1.71, 3.9], [2.81, 1.78, 6.12], [4.96, 4.42, 6.12], [2.37, 3.52, 8.89], [0.22, 0.87, 8.89], [2.81, 0.94, 11.11], [4.97, 3.59, 11.1], [0.22, 5.29, 13.89], [2.42, 2.67, 13.89], [2.8, 5.33, 16.21], [4.97, 2.66, 16.18], [0.27, 1.04, 19.08], [2.63, 3.58, 19.09], [4.95, 3.57, 21.45], [2.82, 0.91, 21.37], [0.22, 1.79, 24.17], [2.4, 4.47, 24.16], [4.96, 4.39, 26.41], [2.8, 1.75, 26.41], [2.37, 9.66, 3.9], [0.22, 7.01, 3.9], [2.81, 7.07, 6.12], [4.96, 9.72, 6.12], [2.37, 8.82, 8.88], [0.22, 6.16, 8.88], [2.8, 6.23, 11.1], [4.97, 8.89, 11.1], [0.25, 10.58, 13.85], [2.41, 7.95, 13.87], [2.84, 10.63, 16.22], [4.94, 7.97, 16.16], [-0.06, 4.5, 18.43], [2.44, 9.01, 19.02], [4.94, 8.88, 21.37], [2.7, 6.23, 21.3], [0.21, 7.1, 24.17], [2.41, 9.77, 24.19], [4.97, 9.68, 26.4], [2.8, 7.04, 26.41], [7.55, 9.66, 3.9], [5.4, 7.01, 3.9], [7.99, 7.07, 6.12], [10.14, 9.72, 6.12], [7.56, 8.81, 8.89], [5.4, 6.17, 8.88], [7.99, 6.22, 11.11], [10.15, 8.87, 11.12], [5.38, 10.6, 13.9], [7.54, 7.96, 13.85], [7.93, 10.61, 16.1], [10.21, 7.87, 16.0], [5.3, 6.34, 19.07], [7.42, 8.94, 19.02], [10.23, 8.89, 21.48], [7.91, 6.23, 21.44], [5.35, 7.12, 24.14], [7.56, 9.75, 24.13], [10.15, 9.67, 26.39], [7.98, 7.04, 26.39], [7.55, 14.95, 3.9], [5.4, 12.3, 3.9], [7.99, 12.37, 6.12], [10.15, 15.01, 6.12], [7.55, 14.11, 8.88], [5.41, 11.46, 8.88], [7.99, 11.52, 11.12], [10.15, 14.16, 11.11], [5.37, 15.89, 13.87], [7.54, 13.24, 13.88], [-0.29, 7.29, 18.9], [10.25, 13.26, 16.02], [5.42, 11.57, 19.02], [7.37, 14.28, 19.17], [10.2, 14.35, 21.53], [7.98, 11.62, 21.43], [5.39, 12.4, 24.18], [7.54, 15.05, 24.22], [10.14, 14.98, 26.41], [8.0, 12.32, 26.4], [7.93, 15.94, 16.27]], "top_of_the_easiest_route_A": [[1.28, 3.95, 0.27], [1.31, 1.3, 0.27], [3.9, 1.3, 30.03], [3.87, 3.95, 30.03], [1.28, 9.24, 0.27], [1.31, 6.6, 0.27], [3.9, 6.6, 30.03], [3.87, 9.24, 30.03], [6.46, 9.24, 0.27], [6.49, 6.6, 0.27], [9.08, 6.6, 30.03], [9.05, 9.24, 30.03], [6.46, 14.54, 0.27], [6.49, 11.89, 0.27], [9.08, 11.89, 30.03], [9.05, 14.54, 30.03], [4.97, 0.0, 1.13], [2.8, 2.65, 1.13], [2.38, 0.0, 29.16], [0.21, 2.65, 29.16], [4.97, 5.3, 1.13], [2.8, 7.95, 1.13], [2.38, 5.3, 29.16], [0.21, 7.95, 29.16], [10.15, 5.3, 1.13], [7.99, 7.95, 1.13], [7.56, 5.3, 29.16], [5.4, 7.95, 29.16], [10.15, 10.6, 1.13], [7.99, 13.24, 1.13], [7.56, 10.6, 29.16], [5.4, 13.24, 29.16], [4.31, 1.73, 2.17], [3.45, 4.38, 2.17], [1.72, 2.6, 2.86], [0.85, 5.25, 2.87], [3.83, 0.35, 4.76], [3.91, 3.0, 4.76], [1.32, 0.48, 5.29], [1.24, 3.13, 5.29], [4.3, 0.88, 7.17], [3.42, 3.54, 7.17], [0.81, 4.38, 7.89], [1.72, 1.74, 7.89], [3.8, 4.81, 9.77], [3.9, 2.15, 9.77], [1.29, 4.92, 10.32], [1.23, 2.28, 10.32], [3.44, 2.68, 12.19], [4.27, 0.04, 12.2], [0.8, 3.53, 12.95], [1.71, 0.89, 12.89], [3.88, 1.36, 14.84], [3.76, 4.0, 14.85], [1.19, 4.01, 15.4], [1.33, 1.32, 15.32], [4.35, 0.95, 17.31], [3.43, 3.61, 17.34], [1.79, 0.18, 18.01], [0.92, 2.83, 17.95], [3.88, 4.97, 19.98], [3.96, 2.34, 19.97], [1.31, 4.88, 20.46], [1.43, 2.24, 20.42], [4.38, 1.8, 22.4], [3.5, 4.47, 22.41], [0.92, 3.57, 23.1], [1.74, 0.94, 23.05], [3.94, 0.54, 24.98], [3.87, 3.18, 24.99], [1.26, 0.4, 25.48], [1.35, 3.02, 25.5], [3.44, 5.27, 27.4], [4.33, 2.62, 27.41], [0.88, 4.38, 28.1], [1.72, 1.73, 28.1], [4.31, 7.02, 2.17], [3.45, 9.67, 2.17], [1.73, 7.89, 2.86], [0.85, 10.54, 2.87], [3.83, 5.65, 4.75], [3.91, 8.29, 4.76], [1.32, 5.77, 5.29], [1.24, 8.42, 5.29], [4.31, 6.18, 7.17], [3.42, 8.83, 7.17], [0.81, 9.68, 7.89], [1.72, 7.03, 7.89], [3.81, 10.09, 9.77], [3.89, 7.44, 9.79], [1.3, 10.22, 10.3], [1.22, 7.57, 10.3], [3.43, 7.95, 12.23], [4.24, 5.31, 12.2], [0.84, 8.83, 12.86], [1.66, 6.19, 12.92], [3.76, 6.61, 14.86], [3.81, 9.29, 14.79], [1.25, 9.29, 15.38], [1.23, 6.63, 15.39], [4.27, 6.16, 17.3], [3.37, 8.9, 17.25], [1.53, 5.34, 18.06], [0.94, 8.11, 18.02], [3.98, 10.31, 19.9], [3.9, 7.65, 19.95], [1.29, 10.21, 20.44], [1.5, 7.68, 20.61], [4.4, 7.12, 22.37], [3.5, 9.76, 22.35], [0.88, 8.93, 23.15], [1.74, 6.23, 23.11], [3.93, 5.84, 24.99], [3.87, 8.48, 24.97], [1.26, 5.68, 25.52], [1.36, 8.34, 25.51], [3.45, 10.56, 27.4], [4.34, 7.92, 27.4], [0.88, 9.68, 28.1], [1.72, 7.03, 28.11], [9.49, 7.02, 2.17], [8.64, 9.67, 2.17], [6.91, 7.89, 2.86], [6.03, 10.54, 2.87], [9.01, 5.65, 4.75], [9.1, 8.29, 4.76], [6.5, 5.77, 5.29], [6.42, 8.42, 5.29], [9.49, 6.18, 7.17], [8.6, 8.83, 7.18], [6.0, 9.68, 7.89], [6.9, 7.03, 7.89], [8.99, 10.09, 9.78], [9.09, 7.44, 9.77], [6.48, 10.22, 10.31], [6.4, 7.57, 10.31], [8.57, 7.98, 12.16], [9.45, 5.29, 12.18], [5.98, 8.88, 12.89], [6.87, 6.18, 12.89], [9.14, 6.65, 14.64], [8.96, 9.26, 14.78], [6.38, 9.34, 15.37], [6.29, 6.77, 15.21], [9.6, 6.41, 17.35], [8.65, 8.81, 17.15], [7.1, 6.0, 18.34], [5.7, 8.13, 17.97], [9.3, 10.55, 19.98], [9.3, 8.02, 19.69], [6.43, 10.29, 20.57], [6.58, 7.52, 20.45], [9.51, 7.15, 22.27], [8.67, 9.8, 22.38], [6.1, 8.88, 23.08], [6.89, 6.21, 23.15], [9.12, 5.83, 24.96], [9.06, 8.47, 24.95], [6.43, 5.69, 25.54], [6.55, 8.34, 25.52], [8.63, 10.56, 27.4], [9.52, 7.92, 27.4], [6.05, 9.68, 28.11], [6.91, 7.04, 28.11], [9.49, 12.32, 2.17], [8.63, 14.97, 2.17], [6.91, 13.19, 2.86], [6.03, 15.84, 2.87], [9.01, 10.94, 4.75], [9.1, 13.59, 4.76], [6.5, 11.07, 5.29], [6.42, 13.72, 5.29], [9.48, 11.47, 7.17], [8.6, 14.12, 7.16], [5.99, 14.98, 7.89], [6.9, 12.33, 7.88], [8.98, 15.38, 9.76], [9.08, 12.73, 9.77], [6.47, 15.52, 10.3], [6.41, 12.86, 10.3], [8.62, 13.24, 12.2], [9.45, 10.61, 12.22], [6.02, 14.16, 12.84], [6.88, 11.49, 12.91], [9.02, 11.9, 14.9], [9.09, 14.43, 14.77], [6.29, 14.51, 15.25], [6.44, 11.96, 15.36], [9.54, 11.39, 17.36], [8.73, 14.08, 17.47], [6.97, 10.64, 17.98], [6.08, 13.49, 18.0], [9.12, 15.76, 20.01], [9.13, 13.14, 20.01], [6.39, 15.47, 20.47], [6.63, 12.86, 20.42], [9.57, 12.46, 22.36], [8.6, 15.07, 22.43], [6.09, 14.16, 23.11], [6.97, 11.56, 23.12], [9.13, 11.12, 24.99], [9.04, 13.76, 24.99], [6.44, 10.98, 25.52], [6.54, 13.63, 25.54], [8.63, 15.85, 27.39], [9.52, 13.21, 27.4], [6.05, 14.98, 28.12], [6.91, 12.33, 28.11], [2.36, 4.36, 3.9], [0.21, 1.71, 3.9], [2.79, 1.77, 6.13], [4.94, 4.42, 6.12], [2.34, 3.51, 8.9], [0.19, 0.86, 8.89], [2.77, 0.92, 11.11], [4.94, 3.57, 11.1], [0.13, 5.28, 13.94], [2.38, 2.64, 13.87], [2.71, 5.28, 16.21], [4.92, 2.67, 16.25], [0.29, 1.02, 19.07], [2.54, 3.6, 19.15], [5.02, 3.55, 21.4], [2.87, 0.93, 21.35], [0.24, 1.81, 24.14], [2.42, 4.46, 24.19], [4.97, 4.4, 26.41], [2.81, 1.74, 26.4], [2.36, 9.65, 3.9], [0.21, 7.0, 3.9], [2.79, 7.06, 6.13], [4.94, 9.71, 6.13], [2.34, 8.8, 8.89], [0.19, 6.15, 8.9], [2.75, 6.22, 11.14], [4.92, 8.86, 11.12], [0.21, 10.51, 13.86], [2.32, 7.91, 13.92], [2.81, 10.61, 16.21], [4.84, 7.96, 16.12], [-0.34, 4.35, 18.32], [2.5, 9.07, 19.06], [5.08, 8.94, 21.33], [2.87, 6.23, 21.47], [0.22, 7.12, 24.16], [2.43, 9.78, 24.14], [4.98, 9.69, 26.4], [2.8, 7.04, 26.4], [7.54, 9.65, 3.9], [5.39, 7.0, 3.9], [7.97, 7.06, 6.13], [10.12, 9.71, 6.13], [7.52, 8.8, 8.9], [5.36, 6.16, 8.9], [7.95, 6.2, 11.12], [10.11, 8.86, 11.14], [5.33, 10.61, 13.9], [7.48, 7.96, 13.85], [7.82, 10.64, 16.15], [10.18, 7.8, 15.92], [5.16, 6.27, 19.08], [7.48, 7.98, 18.65], [10.21, 8.95, 21.44], [7.91, 6.2, 21.47], [5.39, 7.14, 24.18], [7.58, 9.77, 24.16], [10.16, 9.68, 26.39], [8.0, 7.04, 26.4], [7.54, 14.95, 3.9], [5.39, 12.3, 3.9], [7.97, 12.36, 6.12], [10.12, 15.0, 6.12], [7.52, 14.09, 8.88], [5.38, 11.45, 8.89], [7.95, 11.5, 11.13], [10.1, 14.14, 11.1], [5.31, 15.87, 13.88], [7.51, 13.22, 13.89], [0.36, 6.76, 19.32], [10.13, 13.23, 16.21], [5.54, 11.54, 19.03], [7.62, 14.28, 19.16], [10.18, 14.32, 21.47], [7.98, 11.53, 21.38], [5.42, 12.41, 24.17], [7.55, 15.04, 24.23], [10.17, 14.98, 26.39], [8.01, 12.33, 26.41], [7.88, 15.89, 16.2]]}, "run_times": ["search for forms and paths on the learned potential PET-MAD (289 atoms): 7,112 s on 16 vCPUs (Intel Xeon).", "r²SCAN relaxations of forms, paths and saddles in the DFT code, 71 runs (289 atoms): 15 to 183 s each on one H100.", "search for forms and paths on the learned potential PET-MAD, 16 runs (241 to 289 atoms): 3 to 18,171 s each on 8 vCPUs (AMD EPYC, AMD EPYC 9755, Intel Xeon).", "r²SCAN single point, with a search for lower electronic states, in the DFT code, 19 runs (240 to 289 atoms): 27 to 46 s each on one H100.", "HSE06 stresses of the perfect crystal, for its lattice, in the DFT code (12 atoms): 42 s on 16 vCPUs (AMD EPYC).", "HSE06 single point, with a search for lower electronic states, in the DFT code, 7 runs (241 to 289 atoms): 84 to 134 s each on one H100.", "r²SCAN electronic permittivity of the perfect crystal (12 atoms): 29 s on 16 vCPUs (AMD EPYC).", "DD-PBE0 stresses of the perfect crystal, for its lattice, in the DFT code (12 atoms): 34 s on 16 vCPUs (AMD EPYC).", "DD-PBE0 single point, with a search for lower electronic states, in the DFT code, 7 runs (241 to 289 atoms): 99 to 155 s each on one H100.", "PBEsol stresses of the perfect crystal, for its lattice, in the DFT code (12 atoms): 10 s on 16 vCPUs (AMD EPYC).", "PBEsol single point, with a search for lower electronic states, in the DFT code, 6 runs (241 to 289 atoms): 19 to 31 s each on one H100.", "r²SCAN single point, with a search for lower electronic states, in the DFT code (288 atoms): 37 s on one H200.", "PBEsol single point, with a search for lower electronic states, in the DFT code, 2 runs (240 to 288 atoms): 21 to 22 s each on one H200.", "r²SCAN band edges of the perfect crystal (12 atoms): 5 s on 16 vCPUs (AMD EPYC).", "HSE06 band edges of the perfect crystal (12 atoms): 14 s on 16 vCPUs (AMD EPYC).", "DD-PBE0 band edges of the perfect crystal (12 atoms): 16 s on 16 vCPUs (AMD EPYC).", "PBEsol band edges of the perfect crystal (12 atoms): 4 s on 16 vCPUs (AMD EPYC).", "r²SCAN relaxations of forms, paths and saddles in the DFT code, 70 runs (241 atoms): 139 to 2,853 s each on 16 vCPUs (AMD EPYC 9755, Intel Xeon 6975P-C, Intel Xeon Platinum 8259CL, Intel Xeon Platinum 8488C).", "HSE06 single point, with a search for lower electronic states, in the DFT code (240 atoms): 86 s on one H200.", "DD-PBE0 single point, with a search for lower electronic states, in the DFT code (240 atoms): 99 s on one H200."]}